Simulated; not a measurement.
{"formula": "CsBeGaI4", "space_group": "P2_1/m", "property": "orbital make-up of the electronic states", "method": {"name": "r²SCAN+rVV10, with Löwdin's projections of the states", "program": "our DFT code", "known_error": "In our tests on 61 crystals, our DFT code and VASP agreed within 0.05 eV on a centre and 1 point on a share nine times in ten, but another choice of orbitals often changes a share by 10 to 60% of itself, and typically moves a centre by 0.1 eV, or by 0.3 for an early metal's d and 0.7 for a metal's p."}, "notes": ["Our DFT code projects the states on free atoms' orbitals, made orthogonal by Löwdin's method, and our own script averages over energy, so counts and shares are approximate.", "A shell's centre is the mean energy of the middle 80% of its filled states, over all its element's atoms, and its marks are the means around their 10% and 90% points. Its count includes its share of the bonds, so a formally empty shell has one too.", "Energies are from the valence-band top, and states are counted down to −17 eV. A shell may have gaps between its marks, so its centre is a mean and needn't be a level. Weight in a distant band can pull a mark far out, and the centre too.", "The shares of the highest filled and the lowest empty state are means over any states that are degenerate with them. Those within 0.3 eV can differ, since a flatter band nearby can outweigh that state.", "The rest of the states lies in shells that aren't named, such as most elements' outer s, or in no orbital, as between the atoms. Most metals' empty p shells aren't projected on, so their neighbours' counts and shares take in part of that weight.", "The empty d shell of Cs isn't projected on, so the other atoms' shares take in part of that weight.", "These states are calculated without spin–orbit coupling, which would split Cs 5p and I 5p.", "The remaining notes are on the crystal's structure and ground state.", "The gap of a halide in r²SCAN+rVV10 is typically 25 to 35% too narrow, by our tests.", "With spin–orbit coupling a gap in r²SCAN+rVV10 is usually too narrow, so it needn't be nearer the real one than the gap without."], "structure": {"cell": {"a": 6.832, "b": 7.853, "c": 10.771, "beta": 114.2}, "sites": [["Cs", "2e", 0.2004, 0.25, 0.4164], ["Be", "2e", 0.6695, 0.25, 0.8017], ["Ga", "2e", 0.3046, 0.25, 0.9804], ["I", "2e", 0.8651, 0.25, 0.6595], ["I", "2e", 0.9007, 0.25, 0.0416], ["I", "4f", 0.5495, 0.4958, 0.2457]], "relaxed_in": "r²SCAN+rVV10", "starting_structure": "a calculated one from the Alexandria database"}, "values": {"filled_shells": {"Cs 5p": {"electrons_per_atom": 6.0, "centre_eV": -7.91, "lower_mark_eV": -8.0, "upper_mark_eV": -7.9}, "Ga 4s": {"electrons_per_atom": 2.0, "centre_eV": -3.3, "lower_mark_eV": -4.8, "upper_mark_eV": -0.3}, "Ga 4p": {"electrons_per_atom": 1.0, "centre_eV": null, "lower_mark_eV": null, "upper_mark_eV": -1.0}, "I 5p": {"electrons_per_atom": 5.3, "centre_eV": -1.77, "lower_mark_eV": -3.7, "upper_mark_eV": -0.6}}, "shares_within_0.3_eV_of_the_valence_band_top_percent": {"I 5p": 72, "Ga 4s": 24, "Ga 4p": 2, "the rest": 2}, "shares_within_0.3_eV_of_the_conduction_band_bottom_percent": {"Ga 4p": 74, "I 5p": 9, "the rest": 17}, "shares_of_the_highest_filled_state_percent": {"I 5p": 65, "Ga 4s": 32, "the rest": 2}, "shares_of_the_lowest_empty_state_percent": {"Ga 4p": 74, "I 5p": 9, "the rest": 17}}, "ground_state": {"method": "r²SCAN+rVV10", "program": "our DFT code", "energy_above_hull_meV_per_atom": 52, "magnetic_order": "none"}, "notes_on_the_results": {"notes": ["Part of Ga 4p lies far down, among the s bands, which pull its lower mark down to −12.2 eV, and can pull its centre too, which comes out at −3.24 eV, so neither is given as a value.", "The highest energy at which Cs 5p holds most of the states is −7.85 eV, and the next band begins 2.80 eV above that."]}, "run_times": {"this_property": ["Our DFT code, r²SCAN+rVV10 single point with density of states (14 atoms, 48 k-points, 378-point k-mesh for the density of states): 55 s on 16 vCPUs (Intel Xeon)."]}}